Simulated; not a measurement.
{"formula": "BaLaSb2S6", "space_group": "P2_1/c", "property": "relaxed structure and formation energy", "method": {"name": "r²SCAN+rVV10", "program": "dft"}, "notes": ["A learned potential took the relaxation's first steps, and DFT finished it. No distortion of lower symmetry was looked for, except any that an order of spins or orbitals brings, so the crystal may be unstable against one.", "The values with spin–orbit coupling rest on a further run, with no atom moved. All the others leave it out.", "The hull is built from a list of measured and predicted phases of these elements, in the same method. Most of those were relaxed by a learned potential and then loosely by DFT, which in a few left the potential's cell as it was.", "A label such as Sb1 counts that element's sites, in the structure's order.", "The formation energy is relative to bcc Ba, double hcp La, rhombohedral Sb and orthorhombic S₈.", "Our list of phases has no other structure of this formula, so none was compared.", "The gap in r²SCAN+rVV10 is typically 20 to 30% too narrow, by our tests."], "values": {"formation_energy_eV_per_atom": -1.37, "energy_above_hull_meV_per_atom": 0, "cohesive_energy_eV_per_atom": 4.42, "band_gap_eV": 1.32, "gap_is_direct": false, "least_direct_gap_eV": 1.83, "density_g_per_cm3": 4.62, "volume_Å3_per_atom": 25.58, "magnetic_order": "none", "formation_energy_with_spin_orbit_eV_per_atom": -1.365, "band_gap_with_spin_orbit_eV": 1.29, "least_direct_gap_with_spin_orbit_eV": 1.8, "dimensions_of_bonding": 3, "is_polar": false, "nearest_neighbours_Å": {"S–S": 2.12, "Sb–S": 2.46, "La–S": 2.93, "Ba–S": 3.15}, "neighbours": {"Ba": "9 S at 3.15 to 3.71 Å", "La": "9 S at 2.93 to 3.27 Å", "Sb1": "6 S (3 at 2.47 to 2.55 and 3 at 3.15 to 3.31 Å) [SbS₃ trigonal pyramid]", "Sb2": "5 S (3 at 2.46 to 2.60 and 2 at 3.04 to 3.26 Å) [1 more S at 3.66 Å]", "S1": "1 S at 2.12 Å, 3 La (1 at 2.93, 1 at 3.00 and 1 at 3.14 Å) and 1 Ba at 3.47 Å", "S2 and S3": "1 Sb at 2.46 to 2.48 Å, 2 La at 2.95 to 3.27 Å and 2 Ba at 3.16 to 3.34 Å", "S4": "3 Sb (1 at 2.46, 1 at 3.04 and 1 at 3.31 Å), 1 La at 2.96 Å and 1 Ba at 3.21 Å", "S5": "4 Sb (2 at 2.55 to 2.60 and 2 at 3.26 to 3.28 Å, the nearest two 98° apart) and 1 Ba at 3.24 Å", "S6": "2 Sb at 2.47 and 3.15 Å, 1 La at 2.97 Å and 2 Ba at 3.15 and 3.71 Å"}, "shortest_distances_of_other_pairs_Å": {"Sb–Sb": 3.88}, "lowest_mixture_of_other_formulas": [{"formula": "BaSb2S4", "space_group": "P2_1/c", "share_of_atoms": 0.7, "formation_energy_eV_per_atom": -1.015, "structure_is_from": "the Materials Project"}, {"formula": "LaS2", "space_group": "Pnma", "share_of_atoms": 0.3, "formation_energy_eV_per_atom": -2.184, "structure_is_from": "the Materials Project"}], "energy_above_that_mixture_meV_per_atom": -3}, "structure": {"cell": {"a": 4.294, "b": 14.904, "c": 16.007, "beta": 92.5}, "sites": [["Ba", "4e", 0.2621, 0.2045, 0.1731], ["La", "4e", 0.3053, 0.1236, 0.904], ["Sb", "4e", 0.2831, 0.53, 0.8084], ["Sb", "4e", 0.3088, 0.6382, 0.0292], ["S", "4e", 0.153, 0.0121, 0.0527], ["S", "4e", 0.2144, 0.6692, 0.7246], ["S", "4e", 0.2305, 0.7067, 0.4792], ["S", "4e", 0.2615, 0.1808, 0.3721], ["S", "4e", 0.315, 0.099, 0.5883], ["S", "4e", 0.336, 0.5313, 0.2881]], "relaxed_in": "r²SCAN+rVV10", "before_relaxation": {"source": "a guess, made by putting other elements into another crystal's structure, and relaxing or resizing it with learned potentials", "space_group": "P2_1/c", "cell": {"a": 4.344, "b": 14.959, "c": 16.122, "beta": 92.46}, "sites": [["Ba", "4e", 0.2482, 0.1999, 0.1767], ["La", "4e", 0.2973, 0.1253, 0.9062], ["Sb", "4e", 0.2927, 0.5341, 0.8047], ["Sb", "4e", 0.3202, 0.6385, 0.0235], ["S", "4e", 0.1547, 0.0114, 0.0518], ["S", "4e", 0.2225, 0.6724, 0.7208], ["S", "4e", 0.24, 0.7063, 0.4765], ["S", "4e", 0.2579, 0.1776, 0.3769], ["S", "4e", 0.3086, 0.1019, 0.5938], ["S", "4e", 0.3347, 0.5293, 0.291]]}}, "notes_on_the_results": {"notes": ["Its formula gives only the ratio of its atoms. Judged by their distances, some form S2 groups.", "Through its 9 S, Ba shares faces with 2 Ba, 2 La and 1 Sb, edges with 2 La and 4 Sb, and corners with 4 La and 4 Sb. Through its 9 S, La shares faces with 2 Ba and 2 La, edges with 2 Ba, 2 La and 4 Sb, and corners with 4 Ba and 1 Sb. Through its 6 S, Sb1 shares a face with 1 Ba, edges with 2 Ba, 2 La and 3 Sb, and corners with 2 Ba, 1 La and 4 Sb (Sb–S–Sb 86 to 164°). Through its 5 S, Sb2 shares edges with 2 Ba, 2 La and 3 Sb, and corners with 2 Ba and 4 Sb (Sb–S–Sb 86 to 164°).", "The relaxed crystal is itself among the listed phases, one built by analogy with a form of BaLaBi₂S₆.", "No moments survive from a start with parallel spins.", "The band gap is indirect, from a point near k = (0.5, 0.08, −0.23) to the zone-boundary point k = (0, 0.5, 0). The least direct gap lies at a point near k = (0, 0.33, 0). Here k is in the reciprocal axes of the conventional cell."], "on_the_method": {"known_error": "On compounds with a large volume per atom in our tests, it missed measured formation enthalpies by 0.06 eV per atom and volumes by 1.7% on average. Its competing phases and elements may have used any of our builds. Put on one zero, their energies agreed within 0.13 meV per atom in nine of ten, but about one magnetic run in fifty ended in another state."}}, "run_times": {"relaxation_and_ground_state": ["The learned potential PET-MAD, first guess at the structure, which DFT may not use (40 atoms): 16 s on 4 vCPUs (Intel Xeon).", "r²SCAN+rVV10 single point, 2 runs (40 atoms): 16 s (10 k-points, spin-polarised) and 37 s (40 k-points) on 16 vCPUs (AMD EPYC).", "r²SCAN+rVV10 single point (40 atoms, 6 k-points): 21 s on 4 vCPUs (AMD EPYC).", "r²SCAN+rVV10 relaxation (40 atoms, 10 k-points, 7 steps): 23 s on 16 vCPUs (AMD EPYC).", "r²SCAN+rVV10 single point with band energies, 4 runs (40 atoms, 10 k-points): from 16 s (bands at 9 k-points) to 59 s (bands at 42 k-points) on 16 vCPUs (AMD EPYC), summing to 2.3 min.", "r²SCAN+rVV10+SOC single point with band energies (40 atoms, 6 k-points, bands at 14 k-points): 68 s on 16 vCPUs (AMD EPYC).", "Together these used 78 vCPU-minutes."]}}